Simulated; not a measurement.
{"formula": "C8H18N2NiO6", "space_group": "P2_1", "property": "orbital make-up of the electronic states", "method": {"name": "r²SCAN+rVV10, with Löwdin's projections of the states", "program": "our DFT code", "known_error": "In our tests on 61 crystals, our DFT code and VASP agreed within 0.05 eV on a centre and 1 point on a share nine times in ten, but another choice of orbitals often changes a share by 10 to 60% of itself, and typically moves a centre by 0.1 eV, or by 0.3 for an early metal's d and 0.7 for a metal's p."}, "notes": ["Our DFT code projects the states on free atoms' orbitals, made orthogonal by Löwdin's method, and our own script averages over energy, so counts and shares are approximate.", "A shell's centre is the mean energy of the middle 80% of its filled states, over all its element's atoms, and its marks are the means around their 10% and 90% points. Its count includes its share of the bonds, so a formally empty shell has one too.", "Energies are from the valence-band top, and states are counted down to −12 eV. A shell may have gaps between its marks, so its centre is a mean and needn't be a level. Weight in a distant band can pull a mark far out, and the centre too.", "The shares of the highest filled and the lowest empty state are means over any states that are degenerate with them. Those within 0.3 eV can differ, since a flatter band nearby can outweigh that state.", "The rest of the states lies in shells that aren't named, such as most elements' outer s, or in no orbital, as between the atoms. Most metals' empty p shells aren't projected on, so their neighbours' counts and shares take in part of that weight.", "The remaining notes are on the crystal's structure and ground state.", "Without a U, the gap in r²SCAN+rVV10 of a compound with moments on an open d shell can be several times too narrow.", "r²SCAN+rVV10 can choose the wrong magnetic order, or give one to a crystal that really has none."], "caution": "Some of these results are doubtful; see the notes after them.", "structure": {"cell": {"a": 7.469, "b": 9.045, "c": 8.173, "beta": 100.73}, "sites": [["N", "2a", 0.0363, 0.0029, 0.1447], ["N", "2a", 0.3292, 0.904, 0.3951], ["H", "2a", 0.0518, 0.6193, 0.6572], ["H", "2a", 0.0097, 0.082, 0.0546], ["H", "2a", 0.069, 0.8696, 0.4466], ["H", "2a", 0.1139, 0.36, 0.1334], ["H", "2a", 0.166, 0.1659, 0.3043], ["H", "2a", 0.1864, 0.0158, 0.562], ["H", "2a", 0.2218, 0.4434, 0.8036], ["H", "2a", 0.1968, 0.9721, 0.8359], ["H", "2a", 0.27, 0.4997, 0.1055], ["H", "2a", 0.2289, 0.4989, 0.4506], ["H", "2a", 0.2838, 0.8134, 0.8167], ["H", "2a", 0.3249, 0.3125, 0.0742], ["H", "2a", 0.3068, 0.3409, 0.5736], ["H", "2a", 0.359, 0.8098, 0.4637], ["H", "2a", 0.3651, 0.3653, 0.3745], ["H", "2a", 0.4051, 0.2106, 0.822], ["H", "2a", 0.4569, 0.0871, 0.5308], ["H", "2a", 0.466, 0.6551, 0.0239], ["Ni", "2a", 0.2699, 0.8711, 0.1366], ["C", "2a", 0.0662, 0.2467, 0.8222], ["C", "2a", 0.0729, 0.0737, 0.31], ["C", "2a", 0.1231, 0.4033, 0.8767], ["C", "2a", 0.1601, 0.9631, 0.4396], ["C", "2a", 0.2147, 0.3933, 0.0595], ["C", "2a", 0.3424, 0.4224, 0.4861], ["C", "2a", 0.4803, 0.5928, 0.7134], ["C", "2a", 0.4848, 0.0065, 0.4383], ["O", "2a", 0.092, 0.7054, 0.1655], ["O", "2a", 0.1842, 0.1633, 0.7789], ["O", "2a", 0.2075, 0.8709, 0.8802], ["O", "2a", 0.3774, 0.7029, 0.6857], ["O", "2a", 0.4495, 0.0459, 0.1424], ["O", "2a", 0.4637, 0.708, 0.1281]], "relaxed_in": "r²SCAN+rVV10", "starting_structure": "a measured one from the Crystallography Open Database"}, "values": {"filled_shells": {"N 2p": {"electrons_per_atom": 3.8, "centre_eV": -5.44, "lower_mark_eV": -9.4, "upper_mark_eV": -1.6}, "H 1s": {"electrons_per_atom": 0.6, "centre_eV": -6.09, "lower_mark_eV": -10.3, "upper_mark_eV": -3.1}, "Ni 3d": {"electrons_per_atom": 8.3, "centre_eV": -1.22, "lower_mark_eV": -4.1, "upper_mark_eV": -0.2}, "C 2p": {"electrons_per_atom": 2.6, "centre_eV": -5.7, "lower_mark_eV": -9.1, "upper_mark_eV": -3.1}, "O 2p": {"electrons_per_atom": 4.8, "centre_eV": -4.35, "lower_mark_eV": -8.3, "upper_mark_eV": -1.6}}, "shares_within_0.3_eV_of_the_valence_band_top_percent": {"Ni 3d": 61, "O 2p": 19, "N 2p": 12, "C 2p": 2, "H 1s": 2, "the rest": 3}, "shares_within_0.3_eV_of_the_conduction_band_bottom_percent": {"Ni 3d": 80, "O 2p": 7, "N 2p": 5, "C 2p": 1, "H 1s": 1, "the rest": 4}, "shares_of_the_highest_filled_state_percent": {"Ni 3d": 38, "O 2p": 28, "N 2p": 24, "C 2p": 3, "H 1s": 3, "the rest": 5}, "shares_of_the_lowest_empty_state_percent": {"Ni 3d": 82, "O 2p": 6, "N 2p": 4, "H 1s": 2, "C 2p": 1, "the rest": 5}, "other_spins_edge_below_the_valence_band_top_eV": 0.22, "other_spins_edge_above_the_conduction_band_bottom_eV": 0.95, "top_and_bottom_have_opposite_spins": true}, "ground_state": {"method": "r²SCAN+rVV10", "program": "our DFT code", "energy_above_hull_meV_per_atom": 86, "magnetic_order": "ferromagnetic", "kind_of_order_is_decided_in_this_method": false}, "notes_on_the_results": {"notes": ["What a shell has below the lowest energy that is counted, as in the 2s bands of N, O and F, is left out, so its count can be short. That limit may run through a band here, so the marks and centres of H 1s may depend on it.", "The remaining notes are on the crystal's structure and ground state.", "The magnetic order is undecided, since the lowest states are too close to rank with confidence.", "The gap depends on the order: in r²SCAN+rVV10 and on the same k-points, another state, with opposed spins and no net moment, has a gap that is 0.08 eV wider."]}, "run_times": {"this_property": ["Our DFT code, r²SCAN+rVV10 single point with density of states (70 atoms, 36 k-points, 336-point k-mesh for the density of states, spin-polarised): 5.9 min on 16 vCPUs (Intel Xeon)."]}}